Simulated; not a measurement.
{"formula": "Nb2Ni4Zn3", "space_group": "P-3m1", "property": "relaxed structure and formation energy", "method": {"name": "r²SCAN", "program": "dft", "known_error": "On alloys and other crystals with few anions or none in our tests, it missed measured formation enthalpies by 0.05 eV per atom and volumes by 1.5% on average. Its competing phases and elements may have used any of our builds. Put on one zero, their energies agreed within 0.13 meV per atom in nine of ten, but about one magnetic run in fifty ended in another state."}, "notes": ["A learned potential took the relaxation's first steps, and DFT finished it. No distortion of lower symmetry was looked for, except any that an order of spins or orbitals brings, so the crystal may be unstable against one.", "The hull is built from a list of measured and predicted phases of these elements, in the same method. Most of those were relaxed by a learned potential and then loosely by DFT, which in a few left the potential's cell as it was.", "In our tests the cohesive energies of 22 transition metals missed by 0.4 eV per atom on average, and a compound carries its elements' errors in proportion.", "The states at the Fermi level are averaged over about 0.1 eV.", "A label such as Ni1 counts that element's sites, in the structure's order.", "The formation energy is relative to bcc Nb, ferromagnetic fcc Ni and hcp Zn.", "Our list of phases has no other structure of this formula, so none was compared."], "values": {"formation_energy_eV_per_atom": -0.177, "energy_above_hull_meV_per_atom": 83, "cohesive_energy_eV_per_atom": 4.16, "band_gap_eV": 0.0, "states_at_fermi_level_per_eV_per_atom": 0.72, "unenhanced_sommerfeld_coefficient_mJ_per_K2_per_mol_of_atoms": 1.69, "density_g_per_cm3": 8.74, "volume_Å3_per_atom": 13.02, "magnetic_order": "none", "dimensions_of_bonding": 3, "is_polar": false, "nearest_neighbours_Å": {"Ni–Ni": 2.41, "Nb–Ni": 2.49, "Ni–Zn": 2.49}, "neighbours": {"Nb": "7 Ni (1 at 2.49, 3 at 2.57 and 3 at 2.60 Å) and 7 Zn (1 at 2.77, 3 at 2.90 and 3 at 2.95 Å)", "Ni1": "1 Ni at 2.41 Å, 7 Zn (3 at 2.49, 1 at 2.70 and 3 at 2.99 Å) and 3 Nb at 2.60 Å", "Ni2": "4 Nb (1 at 2.49 and 3 at 2.57 Å), 4 Zn (3 at 2.53 and 1 at 2.54 Å) and 3 Ni at 2.88 Å", "Zn1": "8 Ni (6 at 2.53 and 2 at 2.70 Å) and 6 Nb at 2.95 Å", "Zn2": "7 Ni (3 at 2.49, 1 at 2.54 and 3 at 2.99 Å), 3 Zn at 2.66 Å and 4 Nb (1 at 2.77 and 3 at 2.90 Å)"}, "lowest_mixture_of_other_formulas": [{"formula": "NbNi5Zn2", "space_group": "I4/mmm", "share_of_atoms": 0.444, "formation_energy_eV_per_atom": -0.269, "structure_is_from": "Alexandria"}, {"formula": "NbZn2", "space_group": "P6_3/mmc", "share_of_atoms": 0.333, "formation_energy_eV_per_atom": -0.232, "structure_is_from": "the Materials Project"}, {"formula": "NbNi3", "space_group": "Pmmn", "share_of_atoms": 0.222, "formation_energy_eV_per_atom": -0.281, "structure_is_from": "the Materials Project"}], "energy_above_that_mixture_meV_per_atom": 83}, "structure": {"cell": {"a": 4.165, "c": 7.801}, "sites": [["Nb", "2d", "1/3", "2/3", 0.2186], ["Ni", "2c", 0, 0, 0.3458], ["Ni", "2d", "1/3", "2/3", 0.8989], ["Zn", "1a", 0, 0, 0], ["Zn", "2d", "1/3", "2/3", 0.5732]], "relaxed_in": "r²SCAN", "before_relaxation": {"source": "a calculated one from the Alexandria database", "space_group": "P-3m1", "cell": {"a": 4.217, "c": 7.886}, "sites": [["Nb", "2d", "1/3", "2/3", 0.2188], ["Ni", "2c", 0, 0, 0.3455], ["Ni", "2d", "1/3", "2/3", 0.899], ["Zn", "1a", 0, 0, 0], ["Zn", "2d", "1/3", "2/3", 0.5738]]}}, "notes_on_the_results": {"notes": ["No lower state came from starting with parallel or opposed spins."]}, "run_times": {"relaxation_and_ground_state": ["The learned potential PET-OMat, first guess at the structure, which DFT may not use (9 atoms): 8 s on 4 vCPUs (Intel Xeon).", "r²SCAN single point, 10 runs (9 atoms): from 8 s (375 k-points, light settings) to 20 s (375 k-points, spin-polarised, light settings) on 4 vCPUs (Intel Xeon), summing to 2.2 min.", "r²SCAN single point, 4 runs (18 atoms, spin-polarised, light settings): from 9 s (225 k-points) to 26 s (288 k-points) on 16 vCPUs (AMD EPYC), summing to 69 s.", "r²SCAN relaxation (9 atoms, 375 k-points, 6 steps): 7 s on 16 vCPUs (AMD EPYC).", "r²SCAN single point with band energies (9 atoms, 450 k-points, bands at 238 k-points): 7 s on 16 vCPUs (AMD EPYC).", "Together these used 32 vCPU-minutes."]}}